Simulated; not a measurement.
{"material": "Pd(111) on MoO₂(100) (tugarinovite structure)", "family": "metal films on metallic oxides", "design": {"metal": "Pd(111)", "substrate": "MoO2(100)"}, "interface": "Pd(111) on MoO₂(100) (tugarinovite structure)", "metal_structure": "fcc", "model": "A clean film on a clean face, at 0 K. It is strained to a common cell with at least six of its atoms to a layer, and never to a smaller one or a multiple of that, even where the two lattices match, so it usually meets the face at many different sites. The work of adhesion is the work to part them, or twice the metal's surface energy if that is less. The contact angle follows from it by the Young–Dupré equation.", "method": "r²SCAN+rVV10 with PAW at 450 eV, in the DFT code. The learned potential PET-MAD searched for the face's reconstruction and the film's placing, and DFT relaxed the lowest that it found, with the ceramic's lower half held and the film's outer layers rigid. There is no dipole correction. Each material's crystal and surface energy, and an insulator's band edges, were calculated once beforehand, and aren't among this design's timed runs.", "check_against_measurements": {"summary": "No measurement of wetting was found for these crystals, so the values are unchecked. On insulating oxides and halides, the same method's changes were 0.73 J/m² off, against 0.84 for predicting none.", "properties": {}}, "known_limit": "There is no Hubbard U, and no spin unless the metal is a magnet, so the oxide's metal ions at the cut face may be poorly described.", "work_of_adhesion_J_per_m2": 1.69, "work_to_part_J_per_m2": 1.69, "work_to_part_before_sides_relax_J_per_m2": 2.03, "work_to_part_by_PET_MAD_J_per_m2": 1.25, "given_back_as_sides_relax_J_per_m2": {"film": 0.03, "ceramic": 0.31}, "contact_angle_degrees": 96, "metal_surface_energy_J_per_m2": 1.89, "ceramic_surface_energy_mean_of_both_faces_J_per_m2": 1.7, "first_layer_above_highest_ceramic_atom_angstrom": 1.96, "first_layer_to_nearest_ceramic_atom": {"Pd–O": {"least_angstrom": 2.08, "mean_angstrom": 2.57, "film_atoms": 13, "film_atoms_near_the_least": 6, "near_means_within_angstrom": 0.35}, "Pd–Mo": {"least_angstrom": 2.62, "mean_angstrom": 2.98, "film_atoms": 13, "film_atoms_near_the_least": 6, "near_means_within_angstrom": 0.35}}, "in_the_top_angstrom_of_a_cell_of_the_bare_face": "2 O and 2 Mo", "area_angstrom2": 82.1, "film_principal_strains": [0.0281, -0.0636], "angle_as_laid_between_film_shortest_in_plane_bond_and_face_shortest_repeat_degrees": 9.4, "k_mesh": [4, 3, 1], "crystals": ["MoO₂ is indexed in P21/c, with a = 5.522 Å, b = 4.864 Å, c = 5.625 Å, β = 120.2°, as DFT relaxed it. It started from the Materials Project's entry mp-559140, which PET-MAD relaxed first."], "structure_relaxed_by_PET_MAD": {"cell_angstrom": [[4.864, 5.625, 0.0], [-9.727, 5.625, 0.0], [0.0, 0.0, 28.182]], "elements": ["O", "O", "O", "O", "O", "O", "Mo", "Mo", "Mo", "Mo", "Mo", "Mo", "O", "O", "O", "O", "O", "O", "O", "O", "O", "O", "O", "O", "Mo", "Mo", "Mo", "Mo", "Mo", "Mo", "O", "O", "O", "O", "O", "O", "O", "O", "O", "O", "O", "O", "Mo", "Mo", "Mo", "Mo", "Mo", "Mo", "O", "O", "O", "O", "O", "O", "O", "O", "O", "O", "O", "O", "Mo", "Mo", "Mo", "Mo", "Mo", "Mo", "O", "O", "O", "O", "O", "O", "Pd", "Pd", "Pd", "Pd", "Pd", "Pd", "Pd", "Pd", "Pd", "Pd", "Pd", "Pd", "Pd", "Pd", "Pd", "Pd", "Pd", "Pd", "Pd", "Pd", "Pd", "Pd", "Pd", "Pd", "Pd", "Pd", "Pd", "Pd", "Pd", "Pd", "Pd", "Pd", "Pd", "Pd", "Pd", "Pd", "Pd", "Pd", "Pd", "Pd", "Pd", "Pd", "Pd", "Pd", "Pd", "Pd", "Pd", "Pd", "Pd", "Pd", "Pd", "Pd"], "positions_angstrom": [[-3.515, 7.728, 5.5], [1.348, 2.103, 5.5], [-3.515, 2.103, 5.5], [-3.781, 10.54, 5.5], [1.083, 4.915, 5.5], [-3.781, 4.915, 5.5], [-2.582, 9.349, 6.249], [2.281, 3.724, 6.249], [-2.582, 3.724, 6.249], [-4.713, 6.536, 6.249], [0.151, 0.911, 6.249], [0.151, 6.536, 6.249], [-1.074, 8.073, 6.699], [-5.938, 8.073, 6.699], [-1.074, 2.448, 6.699], [-6.222, 5.261, 6.699], [3.506, 5.261, 6.699], [-1.358, 5.261, 6.699], [-3.494, 8.911, 7.858], [1.37, 3.286, 7.858], [-3.494, 3.286, 7.858], [-3.802, 6.098, 7.859], [-8.666, 6.098, 7.859], [1.062, 6.098, 7.859], [-7.222, 4.856, 8.401], [2.506, 4.856, 8.401], [-2.358, 4.856, 8.401], [-0.074, 7.669, 8.402], [-4.938, 7.669, 8.402], [-0.074, 2.043, 8.402], [-5.816, 3.716, 9.159], [-5.816, 9.342, 9.159], [-0.953, 3.716, 9.159], [-1.479, 6.529, 9.159], [-6.343, 6.529, 9.159], [-1.479, 0.904, 9.159], [-8.231, 4.894, 10.218], [1.491, 4.877, 10.22], [-3.397, 4.865, 10.211], [-3.926, 7.708, 10.207], [0.952, 2.071, 10.211], [0.93, 7.689, 10.219], [-2.5, 6.565, 10.99], [-7.322, 6.61, 11.008], [2.382, 6.591, 11.009], [-4.803, 9.431, 11.007], [0.036, 3.771, 11.008], [-4.839, 3.765, 11.009], [-5.903, 5.354, 11.544], [3.855, 5.391, 11.522], [-1.034, 5.361, 11.506], [-1.438, 8.164, 11.524], [-6.249, 8.198, 11.538], [-1.419, 2.558, 11.508], [-3.504, 6.12, 12.606], [-8.304, 6.181, 12.637], [1.422, 6.121, 12.658], [-3.854, 8.975, 12.672], [1.019, 3.323, 12.66], [-3.864, 3.306, 12.638], [-2.401, 7.735, 13.224], [-7.208, 7.803, 13.254], [-2.392, 2.144, 13.254], [-4.951, 4.927, 13.284], [-4.906, 10.634, 13.254], [-0.07, 4.943, 13.247], [-1.021, 6.563, 13.792], [-5.925, 6.533, 13.846], [-0.928, 1.062, 13.788], [-6.298, 3.693, 13.802], [-6.284, 9.47, 13.819], [-1.499, 3.809, 13.785], [4.337, 7.371, 15.821], [8.049, 10.393, 15.858], [6.913, 7.855, 15.84], [2.876, 9.604, 15.842], [1.71, 7.01, 15.747], [5.48, 10.042, 15.759], [0.286, 9.231, 15.805], [3.993, 12.228, 15.887], [-1.259, 11.4, 15.911], [-2.363, 8.783, 15.83], [1.374, 11.784, 15.711], [-3.882, 10.878, 15.746], [-0.096, 13.93, 15.928], [5.458, 8.471, 18.118], [4.355, 5.865, 18.136], [8.091, 8.895, 18.182], [4.004, 10.653, 18.149], [2.86, 8.035, 18.132], [6.607, 11.076, 18.119], [1.399, 10.22, 18.103], [0.255, 7.623, 18.135], [-0.101, 12.373, 18.174], [-1.22, 9.8, 18.145], [2.497, 12.822, 18.121], [-2.757, 11.941, 18.16], [-3.849, 9.362, 18.146], [6.628, 9.53, 20.435], [5.506, 6.934, 20.435], [4.384, 4.337, 20.435], [5.132, 11.693, 20.435], [4.01, 9.097, 20.435], [2.887, 6.501, 20.435], [2.513, 11.261, 20.435], [1.391, 8.664, 20.435], [1.016, 13.424, 20.435], [-0.106, 10.828, 20.435], [-1.228, 8.232, 20.435], [-1.602, 12.992, 20.435], [-2.725, 10.395, 20.435], [4.134, 7.51, 22.682], [7.876, 10.539, 22.682], [6.753, 7.943, 22.682], [2.638, 9.674, 22.682], [1.515, 7.078, 22.682], [5.257, 10.107, 22.682], [0.019, 9.241, 22.682], [3.76, 12.27, 22.682], [-1.478, 11.405, 22.682], [-2.6, 8.809, 22.682], [1.141, 11.838, 22.682], [-4.097, 10.972, 22.682], [-0.355, 14.001, 22.682]]}, "structure_relaxed_by_DFT": {"cell_angstrom": [[4.864, 5.625, 0.0], [-9.727, 5.625, 0.0], [0.0, 0.0, 28.182]], "elements": ["O", "O", "O", "O", "O", "O", "Mo", "Mo", "Mo", "Mo", "Mo", "Mo", "O", "O", "O", "O", "O", "O", "O", "O", "O", "O", "O", "O", "Mo", "Mo", "Mo", "Mo", "Mo", "Mo", "O", "O", "O", "O", "O", "O", "O", "O", "O", "O", "O", "O", "Mo", "Mo", "Mo", "Mo", "Mo", "Mo", "O", "O", "O", "O", "O", "O", "O", "O", "O", "O", "O", "O", "Mo", "Mo", "Mo", "Mo", "Mo", "Mo", "O", "O", "O", "O", "O", "O", "Pd", "Pd", "Pd", "Pd", "Pd", "Pd", "Pd", "Pd", "Pd", "Pd", "Pd", "Pd", "Pd", "Pd", "Pd", "Pd", "Pd", "Pd", "Pd", "Pd", "Pd", "Pd", "Pd", "Pd", "Pd", "Pd", "Pd", "Pd", "Pd", "Pd", "Pd", "Pd", "Pd", "Pd", "Pd", "Pd", "Pd", "Pd", "Pd", "Pd", "Pd", "Pd", "Pd", "Pd", "Pd", "Pd", "Pd", "Pd", "Pd", "Pd", "Pd", "Pd"], "positions_angstrom": [[-3.515, 7.728, 5.5], [1.348, 2.103, 5.5], [-3.515, 2.103, 5.5], [-3.781, 10.54, 5.5], [1.083, 4.915, 5.5], [-3.781, 4.915, 5.5], [-2.582, 9.349, 6.249], [2.281, 3.724, 6.249], [-2.582, 3.724, 6.249], [-4.713, 6.536, 6.249], [0.151, 0.911, 6.249], [0.151, 6.536, 6.249], [-1.074, 8.073, 6.699], [-5.938, 8.073, 6.699], [-1.074, 2.448, 6.699], [-6.222, 5.261, 6.699], [3.506, 5.261, 6.699], [-1.358, 5.261, 6.699], [-3.494, 8.911, 7.858], [1.37, 3.286, 7.858], [-3.494, 3.286, 7.858], [-3.802, 6.098, 7.859], [-8.666, 6.098, 7.859], [1.062, 6.098, 7.859], [-7.222, 4.856, 8.401], [2.506, 4.856, 8.401], [-2.358, 4.856, 8.401], [-0.074, 7.669, 8.402], [-4.938, 7.669, 8.402], [-0.074, 2.043, 8.402], [-5.816, 3.716, 9.159], [-5.816, 9.342, 9.159], [-0.953, 3.716, 9.159], [-1.479, 6.529, 9.159], [-6.343, 6.529, 9.159], [-1.479, 0.904, 9.159], [-8.223, 4.881, 10.212], [1.502, 4.869, 10.213], [-3.386, 4.855, 10.206], [-3.939, 7.692, 10.209], [0.942, 2.06, 10.208], [0.925, 7.682, 10.213], [-2.501, 6.558, 10.974], [-7.325, 6.589, 10.988], [2.382, 6.579, 10.985], [-4.811, 9.41, 10.988], [0.04, 3.76, 10.984], [-4.837, 3.757, 10.994], [-5.902, 5.344, 11.53], [3.859, 5.383, 11.508], [-1.034, 5.356, 11.489], [-1.428, 8.159, 11.499], [-6.256, 8.184, 11.521], [-1.421, 2.557, 11.49], [-3.51, 6.112, 12.607], [-8.315, 6.167, 12.625], [1.408, 6.118, 12.636], [-3.848, 8.963, 12.647], [1.032, 3.319, 12.634], [-3.861, 3.304, 12.634], [-2.397, 7.706, 13.166], [-7.223, 7.769, 13.214], [-2.385, 2.108, 13.193], [-4.953, 4.903, 13.252], [-4.911, 10.594, 13.216], [-0.074, 4.91, 13.19], [-1.001, 6.573, 13.766], [-5.908, 6.549, 13.819], [-0.923, 1.062, 13.769], [-6.341, 3.718, 13.771], [-6.3, 9.47, 13.792], [-1.512, 3.813, 13.757], [4.374, 7.372, 15.772], [8.09, 10.397, 15.813], [6.945, 7.856, 15.798], [2.926, 9.592, 15.807], [1.75, 7.01, 15.736], [5.512, 10.048, 15.723], [0.326, 9.224, 15.763], [4.027, 12.216, 15.841], [-1.217, 11.398, 15.866], [-2.304, 8.782, 15.766], [1.413, 11.776, 15.666], [-3.847, 10.874, 15.698], [-0.065, 13.926, 15.875], [5.466, 8.466, 18.056], [4.364, 5.869, 18.079], [8.105, 8.896, 18.121], [4.01, 10.658, 18.098], [2.868, 8.047, 18.087], [6.618, 11.072, 18.073], [1.4, 10.23, 18.052], [0.262, 7.623, 18.087], [-0.098, 12.378, 18.128], [-1.218, 9.795, 18.088], [2.497, 12.828, 18.056], [-2.746, 11.935, 18.104], [-3.841, 9.362, 18.083], [6.617, 9.536, 20.366], [5.495, 6.939, 20.366], [4.372, 4.343, 20.366], [5.12, 11.699, 20.366], [3.998, 9.103, 20.366], [2.876, 6.507, 20.366], [2.502, 11.266, 20.366], [1.379, 8.67, 20.366], [1.005, 13.43, 20.366], [-0.117, 10.834, 20.366], [-1.24, 8.238, 20.366], [-1.614, 12.997, 20.366], [-2.736, 10.401, 20.366], [4.123, 7.516, 22.613], [7.864, 10.545, 22.613], [6.742, 7.949, 22.613], [2.626, 9.68, 22.613], [1.504, 7.084, 22.613], [5.245, 10.112, 22.613], [0.007, 9.247, 22.613], [3.749, 12.276, 22.613], [-1.489, 11.411, 22.613], [-2.612, 8.814, 22.613], [1.13, 11.843, 22.613], [-4.108, 10.978, 22.613], [-0.367, 14.007, 22.613]]}, "run_times": ["search of a film's placings with PET-MAD (124 atoms): 76 s on 16 vCPUs (AMD EPYC).", "r²SCAN+rVV10 relaxation of a slab, 5 runs (52 to 124 atoms): 63 to 482 s each on 16 vCPUs (AMD EPYC, Intel Xeon)."]}